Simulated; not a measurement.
{"formula": "LiMnSc4S8", "space_group": "Cm", "property": "band gap", "method": {"name": "HSE06, without phonons or spin–orbit coupling", "program": "dft", "known_error": "In our tests on 44 magnetic insulators of 3d metals, HSE06 missed the measured gap, mostly an edge of absorption, by 0.7 eV on average, and was usually too wide."}, "notes": ["The least direct gap is taken within one spin.", "HSE06's band edges were sought on its k-mesh, at points where the ground state's bands lie at or near their edges, and where its own levels pointed to a narrower gap. So a place that symmetry doesn't fix is usually taken from those bands, and is only rough.", "HSE06 can hold up moments and open a false gap in a compound that is really a metal, as many with one d electron or a mixed valence are.", "Coordinates of k are in the reciprocal axes of the conventional cell.", "The remaining notes are on the crystal's structure and ground state.", "r²SCAN can choose the wrong magnetic order, or give one to a crystal that really has none."], "structure": {"cell": {"a": 13.045, "b": 7.47, "c": 7.347, "beta": 123.89}, "sites": [["Li", "2a", 0, 0, 0], ["Mn", "2a", 0.3627, 0, 0.6267], ["Sc", "2a", 0.3737, 0, 0.1187], ["Sc", "2a", 0.7604, 0, 0.2714], ["Sc", "4b", 0.1331, 0.2401, 0.6404], ["S", "2a", 0.1264, 0, 0.3953], ["S", "2a", 0.1409, 0, 0.8895], ["S", "2a", 0.6162, 0, 0.3829], ["S", "2a", 0.6339, 0, 0.8767], ["S", "4b", 0.3698, 0.2266, 0.859], ["S", "4b", 0.3885, 0.2238, 0.4123]], "relaxed_in": "r²SCAN", "starting_structure": "a calculated one from the Alexandria database"}, "values": {"band_gap_eV": 0.94, "gap_type": "indirect", "valence_top_at": "Γ", "conduction_bottom_at": "near k = (0, 0.39, 0.5)", "least_direct_gap_eV": 1.19, "least_direct_gap_at": "near k = (0, 0.39, 0.5)"}, "ground_state": {"method": "r²SCAN", "program": "dft", "energy_above_hull_meV_per_atom": 81, "band_gap_eV": 0.34, "magnetic_order": "ferromagnetic"}, "notes_on_the_results": {"notes": ["Both edges belong to the majority spin.", "The remaining notes are on the crystal's structure and ground state.", "The crystal's relaxation began in space group R3m with 14 atoms in the primitive cell, and didn't keep that symmetry."]}, "run_times": {"this_property": ["HSE06 single point with band energies, 2 runs (14 atoms, 3×3×3 k-mesh, bands at 6 k-points, spin-polarised): 35 to 61 s each on 16 vCPUs.", "PBEsol+U single point, 2 runs (14 atoms, 2×2×2 k-mesh, spin-polarised): 4 to 5 s each on 4 vCPUs (AMD EPYC).", "PBEsol+U search for the lowest filling of the orbitals (14 atoms, 2×2×2 k-mesh, spin-polarised, light settings): 6 s on 4 vCPUs (AMD EPYC).", "Together these used 27 vCPU-minutes."]}}